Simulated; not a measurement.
{"formula": "Co2CrO5", "space_group": "C2/c", "property": "electric field gradients and quadrupole couplings", "method": {"name": "r²SCAN+U (U = 2.3 eV on Co and 1 eV on Cr)", "program": "dft", "known_error": "In our tests on 74 crystals, none a known magnet or with a U, 83 quadrupole couplings lay typically 10% from the measured ones, but small ones can be far off, and in four salts with nearly degenerate d orbitals Fe's Mössbauer splittings were mostly 1.6 to 3 times too large."}, "notes": ["The gradients are for atoms at rest. Vzz is the tensor's principal value of largest size. A coupling is the size of eQVzz/h, for the isotope's tabulated quadrupole moment Q (Stone, IAEA, INDC(NDS)-0833, 2021). A site's number counts its element's sites in the structure's order.", "The remaining notes are on the crystal's structure and ground state.", "r²SCAN+U can choose the wrong magnetic order, or give one to a crystal that really has none."], "caution": "Some of these results are doubtful; see the notes after them.", "structure": {"cell": {"a": 9.284, "b": 4.89, "c": 6.881, "beta": 111.79}, "sites": [["Co", "8f", 0.12, 0.4926, 0.2079], ["Cr", "4a", 0, 0, 0], ["O", "4e", 0, 0.7996, 0.25], ["O", "8f", 0.0852, 0.3453, 0.4439], ["O", "8f", 0.1882, 0.1522, 0.153]], "relaxed_in": "r²SCAN+U (U = 2.3 eV on Co and 1 eV on Cr)", "starting_structure": "a calculated one from the Open Quantum Materials Database"}, "values": {"sites": {"Co": {"Vzz_1e21_V_per_m2": -1.76, "asymmetry": 0.5, "isotope": "59Co", "quadrupole_coupling_size_MHz": 17.9, "highest_NQR_line_MHz": 3.74}, "Cr": {"Vzz_1e21_V_per_m2": 8.54, "asymmetry": 0.46, "isotope": "53Cr", "quadrupole_coupling_size_MHz": 31.0, "highest_NQR_line_MHz": 16.0}, "O1": {"Vzz_1e21_V_per_m2": -6.52, "asymmetry": 0.12, "isotope": "17O", "quadrupole_coupling_size_MHz": 4.03, "highest_NQR_line_MHz": 1.21}, "O2": {"Vzz_1e21_V_per_m2": 3.92, "asymmetry": 0.73, "isotope": "17O", "quadrupole_coupling_size_MHz": 2.42, "highest_NQR_line_MHz": 0.67}, "O3": {"Vzz_1e21_V_per_m2": 4.78, "asymmetry": 0.81, "isotope": "17O", "quadrupole_coupling_size_MHz": 2.96, "highest_NQR_line_MHz": 0.807}}}, "ground_state": {"method": "r²SCAN+U", "program": "dft", "energy_above_hull_meV_per_atom": 96, "magnetic_order": "antiferromagnetic"}, "notes_on_the_results": {"notes": ["By Löwdin's projections, Co's d orbitals hold 7.26 electrons, and dxy + dx²−y² − (dxz + dyz)/2 − dz² is −0.03, with z along the axis of Vzz. These counts move charge from anions to cations, so they compare only between sites with like neighbours, and to about 0.03 electron. A positive imbalance makes Vzz more positive, but uneven p orbitals, which aren't counted, often outweigh it.", "The gradients are those of the magnetic state, whose order, uneven filling of the orbitals or slight distortion can give a site a gradient or an asymmetry that the structure's symmetry forbids. Where it makes a site's atoms differ, the largest is given. Vzz runs from −1.76 to −1.63 at Co. An NQR line leaves out the hyperfine field of that order, which would split it.", "Where the asymmetry is near 1, Vzz's sign and axis say little.", "The remaining notes are on the crystal's structure and ground state.", "The electrons with a U may settle in several states, and this is the lowest that a search found in this cell.", "In our tests on oxides of tetravalent or pentavalent Cr, so narrow a gap in r²SCAN with a U was typically a quarter of HSE06's. So it may be several times too narrow, though the only one that we could set against measurement was too wide."]}, "run_times": {"this_property": ["r²SCAN+U single point with electric field gradients (32 atoms, 144 k-points, spin-polarised): 3.7 min on 16 vCPUs (AMD EPYC).", "r²SCAN+U single point (32 atoms, 144 k-points, spin-polarised): 4.4 min on 16 vCPUs (AMD EPYC).", "Together these used 2.2 vCPU-hours."]}}